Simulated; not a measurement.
{"formula": "CrSiF6·4H2O", "space_group": "P2_1/c", "property": "lattice thermal conductivity", "of": {"temperature_K": 300}, "method": {"name": "the phonons' Boltzmann equation with three-phonon, four-phonon and isotope scattering but none by spins, and wave-like tunnelling between branches, on forces from r²SCAN+U+rVV10", "program": "The DFT code, phono3py 4.13 and FourPhonon 1.3, with our own scripts for the force constants", "known_error": "In our tests near 300 K, some in PBEsol, crystals that were too anharmonic for this method or had imaginary modes came out at 0.3 to 4 times the measured value."}, "notes": ["The crystal is taken as perfectly ordered, and any mixing of its elements on one kind of site, as in a solid solution, would usually lower the conductivity, and greatly if their masses differ widely.", "The forces are those of the ferromagnetic state that was calculated, at 0 K. Heat that the spins carry is left out, and so is their scattering of phonons. That scattering would lower the lattice's part, above all where the spins are disordered. In our test at 300 K, MnF₂, MnO and MnTe, and NiO and Fe₂O₃ with a U, came out at 0.7 to 1.4 times their measured conductivities, but Cr₂O₃ at 3.4 times.", "An element's sites are numbered in the order in which the structure lists them.", "Wavevectors q are in the reciprocal axes of the conventional cell.", "The remaining notes are on the crystal's structure and ground state.", "In our tests on five chlorides and bromides, the gap in r²SCAN with a U was up to 1.5 eV too narrow. We have tested no fluoride, whose gap may be several eV too narrow.", "r²SCAN+U+rVV10 can choose the wrong magnetic order, or give one to a crystal that really has none."], "caution": "Some of these results are doubtful; see the notes after them.", "values": {"conductivity_W_per_m_K": null}, "structure": {"cell": {"a": 5.179, "b": 9.613, "c": 7.346, "beta": 105.05}, "sites": [["Cr", "2a", 0, 0, 0], ["H", "4e", 0.2173, 0.15, 0.778], ["H", "4e", 0.2132, 0.241, 0.9524], ["H", "4e", 0.25, 0.7275, 0.4436], ["H", "4e", 0.2542, 0.6273, 0.2773], ["Si", "2d", 0.5, 0, 0.5], ["O", "4e", 0.1156, 0.168, 0.8706], ["O", "4e", 0.2561, 0.6295, 0.4105], ["F", "4e", 0.2509, 0.6038, 0.0361], ["F", "4e", 0.301, 0.056, 0.2958], ["F", "4e", 0.3916, 0.1343, 0.6138]], "relaxed_in": "r²SCAN+U+rVV10 (U = 1 eV on Cr)", "starting_structure": "a calculated one from the Materials Project"}, "ground_state": {"method": "r²SCAN+U+rVV10", "program": "dft", "energy_above_hull_meV_per_atom": 9, "magnetic_order": "ferromagnetic", "kind_of_order_is_decided_in_this_method": false}, "notes_on_the_results": {"notes": ["The conductivity isn't settled, since the calculation gives its phonons a mean width of 26.0% of their frequencies, counting none as over 100%, which is too wide for the method, whose limit is 8%. That width may be the method's error, since the crystal has stiff bonds, with phonons up to 3645 cm⁻¹, and where such bonds swing, as in a molecular ion, this method can overstate four-phonon scattering. Without four-phonon scattering, whose calculated rates are unsure once they are so high, the mean width would be 4.3%. The fitted force constants give no imaginary phonon.", "Much of the heat would pass by tunnelling between modes, which this method overestimates in a crystal of weakly bound layers, chains or molecules. The solution itself came to 1.67 W/(m K), as a mean over directions. That and the figures below may be far off, and count as no values. In our tests, crystals that were too anharmonic mostly came out at 0.4 to 0.9 times their measured conductivities, but CuI at 4 times. The force constants were fitted to the forces in 70 randomly displaced supercells, with Born charges found by perturbation theory with PBEsol+U, on the crystal as relaxed in that, with a U of 2.8 eV on Cr.", "By direction, the solution came to 1.59 W/(m K) along a, 1.63 along b and 2.08 along c, and its principal values are 1.11, 1.63 and 2.29. The lowest lies 25° from the normal to b and c. The lowest isn't settled, since much of it is tunnelling between modes, which this method overestimates across weakly bound layers or chains. The middle principal value, 1.63, may be too high, since 71% of it is tunnelling between modes, which this method overestimates across weakly bound chains or molecules.", "The heat capacity is 2.71 MJ/(m³ K). In displacements as large as classical thermal motion's, the cubic forces are 17% of the harmonic ones. The strongest bonds set that figure, which says little of a loosely held atom. Over all the modes, most of which carry little heat, the phonons' widths are on average 26.0% of their frequencies, and would be 4.3% without four-phonon scattering. Four-phonon collisions make 38% of the scattering of those that carry the heat.", "Half of the heat is carried by phonons below 41 cm⁻¹, and nine tenths below 113, in a spectrum that reaches 3645 and whose widest gap runs from 1680 to 3504. Half is carried by free paths of over 7.9 nm, in modes that hold 0.63% of the heat capacity. Half is carried by phonons that are faster than 2.4 km/s, and half by those that live longer than 3.2 ps. These medians follow whichever modes still carry the heat, so more scattering can raise them.", "By frequency, in steps of 20 cm⁻¹ from zero, the shares of the heat are 6, 36, 27, 13, 5, 4, 2 and 2%, with 5% above 160. By branch, counted from the lowest at each wavevector, the first 6 carry 28, 26, 16, 4, 5 and 1%, and the other 114 together 19%.", "These are the 8 modes with the largest shares of the heat on this mesh of 105 wavevectors, each with its number of equivalent wavevectors, its frequency, speed and lifetime, and their joint share: branch 3 at q = (0, 0, 1/5), ×2, 41 cm⁻¹, 4.8 km/s, 5.7 ps, 7.7%; branch 2 at q = (0, 1/3, 1/5), ×4, 44 cm⁻¹, 3.4 km/s, 3.7 ps, 5.2%; branch 3 at q = (1/7, 0, 0), ×2, 33 cm⁻¹, 3.4 km/s, 6.6 ps, 4.4%; branch 2 at q = (1/7, 0, 0), ×2, 27 cm⁻¹, 3.7 km/s, 5.4 ps, 4.3%; branch 1 at q = (0, 0, 1/5), ×2, 19 cm⁻¹, 1.9 km/s, 20 ps, 4.2%; branch 2 at q = (1/7, 1/3, 0), ×4, 38 cm⁻¹, 3.0 km/s, 3.5 ps, 4.0%; branch 2 at q = (1/7, 0, −1/5), ×2, 27 cm⁻¹, 2.4 km/s, 8.4 ps, 3.0%; branch 2 at q = (0, 1/3, 0), ×2, 29 cm⁻¹, 2.4 km/s, 5.3 ps, 2.5%. The modes nearest Γ also stand for the longer waves that the mesh misses, so their shares, and those of the lowest frequencies, depend on the mesh. The four-phonon rates are sampled at random, so the lifetime and share of a mode that is scattered mostly that way can be far off.", "It would be 33% higher without four-phonon scattering, the same with one isotope of each element, and the same by relaxation times. Tunnelling between modes gives 63% of it, or 1.1 W/(m K), which is left out of the shares of the heat above. Our own correction for the longest sound waves, which phono3py's mesh samples poorly, gives 8% of the conductivity. In grains of 100 nm, whose walls scatter every phonon, it is 1.61 W/(m K), or 96% as much. That includes 1.1 W/(m K) of tunnelling, which was calculated again with the walls' scattering added to the modes' widths. Of the heat in those grains, tunnelling aside, half is carried below 44 cm⁻¹ and nine tenths below 119, and the lowest three branches carry 67%. Tunnelling isn't calculated again for the mean values without four-phonon scattering and with one isotope of each element, but is held at 1.1 W/(m K).", "By the fitted force constants, the lowest optical mode at Γ is 60 cm⁻¹, moving the atoms mostly along b, with 41% of its kinetic energy on F (14% on F1 and 14% on F3), 22% on O (11% on O2 and 11% on O1), 22% on Cr and 11% on Si; and the lowest mode of the waves that double the cell, at q = (0, 1/2, 0), is 37 cm⁻¹, with 44% of its kinetic energy on F (15% on F1 and 15% on F3), 25% on O (13% on O2 and 12% on O1), 18% on Cr and 10% on Si. Under 40 cm⁻¹ the fit can be off by tens of cm⁻¹, and can hide a weak instability. A mode can be low because its atoms are heavy, so these shares needn't show which atom is held most loosely.", "At 300 K its phonons are strongly damped. Heat then also shifts their frequencies, which is left out, and can change the value by a third or more. The widths and the four-phonon share may be too high, and the conductivity too low, since the crystal has stiff bonds, with phonons up to 3645 cm⁻¹, and where such bonds swing, as in a molecular ion, this method can overstate four-phonon scattering. Hydrogen's zero-point motion is large, and its effect on the force constants is left out. In our test, r²SCAN gave LiH 1.5 times its measured conductivity, and NaH 3 times a pressed pellet's.", "A separate calculation of its harmonic spectrum, by frozen waves, found no imaginary mode at its own wavevectors.", "The remaining notes are on the crystal's structure and ground state.", "The magnetic order is undecided, since the lowest states are too close to rank with confidence."]}, "run_times": {"this_property": ["Drawing of randomly displaced supercells: 6 s on 4 vCPUs (Intel Xeon).", "r²SCAN+U+rVV10 single point, 74 runs (spin-polarised): from 12 s (120 atoms, 3 k-points) to 2.5 min (200 atoms, 6 k-points) on 16 vCPUs, summing to 41 min.", "PBEsol+U single point, 2 runs (40 atoms, 24 k-points, spin-polarised): 22 to 29 s each on 4 vCPUs (Intel Xeon).", "PBEsol+U search for the lowest filling of the orbitals (40 atoms, 8 k-points, spin-polarised, light settings): 25 s on 4 vCPUs (Intel Xeon).", "PBEsol+U relaxation, 3 runs (40 atoms, spin-polarised): from 7 s (24 k-points, 2 steps) to 24 s (24 k-points, 10 steps) on 16 vCPUs (AMD EPYC), summing to 53 s.", "PBEsol+U single point with band energies, 2 runs (40 atoms, 120 k-points, spin-polarised): 16 s (bands at 26 k-points) and 35 s (bands at 77 k-points) on 16 vCPUs (AMD EPYC).", "PBEsol+U DFPT permittivity and Born charges with their ground state (40 atoms, 24 k-points, further k-points of its own for the field's response, spin-polarised): 67 s on 16 vCPUs (Intel Xeon).", "phono3py and FourPhonon, phonon Boltzmann transport with three-phonon scattering and randomly sampled four-phonon processes, after a fit of force constants to given forces (40 atoms, 105 three-phonon q-points): 18 min on 16 vCPUs (Intel Xeon).", "Together these used 17 vCPU-hours."]}}